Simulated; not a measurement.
{"formula": "Sn2VF6", "space_group": "C2/c", "property": "relaxed structure and formation energy", "method": {"name": "r²SCAN+U (U = 1 eV on V)", "program": "dft", "known_error": "On oxides and halides with a U in our tests, it missed measured formation enthalpies by 0.03 eV per atom and volumes by 1% on average. Its competing phases and elements may have used any of our builds. Put on one zero, their energies agreed within 0.13 meV per atom in nine of ten, but about one magnetic run in fifty ended in another state."}, "notes": ["A learned potential took the relaxation's first steps, and DFT finished it. No distortion of lower symmetry was looked for, except any that an order of spins or orbitals brings, so the crystal may be unstable against one.", "The values with spin–orbit coupling rest on a further run, with no atom moved and the spins started along c. All the others leave it out.", "The hull is built from a list of measured and predicted phases of these elements, in the same method. Most of those were relaxed by a learned potential and then loosely by DFT, which in a few left the potential's cell as it was.", "The energies of the metals with a U, and of O₂, F₂ and Cl₂, each have a shift that is fitted to measured formation enthalpies.", "In our tests on fluorides of Cr and Co, the method favoured the metal's higher valence by about 0.2 eV per metal atom, which bears on the energy above the hull.", "A label such as F1 counts that element's sites, in the structure's order.", "The formation energy is relative to grey Sn, V's fitted energy and F₂'s fitted energy.", "Our list of phases has no other structure of this formula, so none was compared.", "In our tests on five chlorides and bromides, the gap in r²SCAN with a U was up to 1.5 eV too narrow. We have tested no fluoride, whose gap may be several eV too narrow.", "r²SCAN+U can choose the wrong magnetic order, or give one to a crystal that really has none."], "caution": "Some of these results are doubtful; see the notes after them.", "values": {"formation_energy_eV_per_atom": -2.539, "energy_above_hull_meV_per_atom": 90, "band_gap_eV": 1.83, "gap_is_direct": false, "least_direct_gap_eV": 1.87, "density_g_per_cm3": 4.81, "volume_Å3_per_atom": 15.43, "magnetic_order": "antiferromagnetic", "kind_of_order_is_decided_in_this_method": true, "net_moment_μB_per_formula_unit": 0.0, "formation_energy_with_spin_orbit_eV_per_atom": -2.532, "band_gap_with_spin_orbit_eV": 1.8, "dimensions_of_bonding": 3, "is_polar": false, "nearest_neighbours_Å": {"Sn–F": 2.09, "V–F": 2.09}, "neighbours": {"Sn": "5 F (2 at 2.09 to 2.12 and 3 at 2.38 to 2.56 Å, the nearest two 79° apart)", "V": "6 F (2 at 2.09, 2 at 2.12 and 2 at 2.15 Å) [VF₆ octahedron, angles 82 to 100°]", "F1": "2 Sn at 2.09 and 2.38 Å (105° apart)", "F2": "2 V at 2.09 and 2.12 Å (98° apart) and 1 Sn at 2.38 Å", "F3": "2 Sn at 2.12 and 2.56 Å and 1 V at 2.15 Å"}, "shortest_distances_of_other_pairs_Å": {"V–V": 3.18, "Sn–Sn": 3.54, "Sn–V": 3.9}, "lowest_mixture_of_other_formulas": [{"formula": "SnF2", "space_group": "Pbcn", "share_of_atoms": 0.5, "formation_energy_eV_per_atom": -2.42, "structure_is_from": "our own calculations"}, {"formula": "VF3", "space_group": "R-3c", "share_of_atoms": 0.444, "formation_energy_eV_per_atom": -3.193, "structure_is_from": "the Materials Project"}, {"formula": "Sn", "share_of_atoms": 0.056}], "energy_above_that_mixture_meV_per_atom": 90}, "structure": {"cell": {"a": 9.274, "b": 11.608, "c": 5.293, "beta": 102.8}, "sites": [["Sn", "8f", 0.1512, 0.1218, 0.0961], ["V", "4e", 0, 0.4238, 0.25], ["F", "8f", 0.1083, 0.1507, 0.4618], ["F", "8f", 0.1252, 0.4436, 0.6267], ["F", "8f", 0.1365, 0.3044, 0.097]], "relaxed_in": "r²SCAN+U (U = 1 eV on V)", "before_relaxation": {"source": "a calculated one from the Alexandria database", "space_group": "C2/c", "cell": {"a": 9.699, "b": 12.068, "c": 5.317, "beta": 99.83}, "sites": [["Sn", "8f", 0.1617, 0.1188, 0.1105], ["V", "4e", 0, 0.4234, 0.25], ["F", "8f", 0.087, 0.1103, 0.4778], ["F", "8f", 0.1218, 0.4457, 0.6177], ["F", "8f", 0.1338, 0.2972, 0.1423]]}}, "notes_on_the_results": {"notes": ["In a separate calculation of its elastic constants at 0 K, a strain lowered the structure's energy, so it came out mechanically unstable. These values are for it undistorted.", "The crystal's relaxation moved far from the starting structure.", "Through its 5 F, Sn shares edges with 2 Sn, and corners with 4 V. Through its 6 F, V shares edges with 2 V, and corners with 8 Sn.", "The SnF₂ in the mixture lies 4 meV per atom below a measured form, which is in space group C2/c (COD 1523455).", "Occupations of the d shells' natural orbitals, out of 1 for each spin, with U = 1 eV on V: V, majority 0.99 × 3, 0.11, 0.10 and minority 0.09 × 2, 0.03 × 3.", "The band gap is indirect, from the zone-boundary point k = (0, 1, 0) to a point near k = (0.01, 0, −0.4). The least direct gap lies at a point near k = (0.01, 0, −0.4). Here k is in the reciprocal axes of the conventional cell."]}, "run_times": {"relaxation_and_ground_state": ["The learned potential PET-OMat, first guess at the structure, which DFT may not use (18 atoms): 9 s on 4 vCPUs (AMD EPYC).", "r²SCAN+U single point, 8 runs (18 atoms): from 13 s (36 k-points, light settings) to 22 s (36 k-points, spin-polarised, light settings) on 4 vCPUs (AMD EPYC), summing to 2.3 min.", "r²SCAN+U single point, 10 runs (spin-polarised): from 10 s (36 atoms, 18 k-points, light settings) to 24 s (18 atoms, 144 k-points) on 16 vCPUs (AMD EPYC), summing to 2.5 min.", "r²SCAN+U relaxation, 2 runs (18 atoms, spin-polarised): 25 s (36 k-points, 8 steps) and 33 s (30 k-points, 13 steps) on 16 vCPUs (AMD EPYC).", "r²SCAN+U single point with band energies, 3 runs (18 atoms, 144 k-points, spin-polarised): from 34 s (bands at 40 k-points) to 53 s (bands at 92 k-points) on 16 vCPUs (AMD EPYC), summing to 2.1 min.", "r²SCAN+U single point with band energies (18 atoms, 24 k-points, bands at 12 k-points, spin-polarised): 37 s on 4 vCPUs (AMD EPYC).", "r²SCAN+U+SOC single point with band energies (18 atoms, 24 k-points, bands at 12 k-points): 97 s on 16 vCPUs (AMD EPYC).", "Together these used 2.1 vCPU-hours."]}}